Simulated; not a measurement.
{"formula": "La4IrO7", "space_group": "C2/m", "property": "surface energy and work function", "of": {"face": "(0 1 0)", "termination": "La4IrO7, with La4IrO7 at 1.97 Å beneath it as cut"}, "method": {"name": "r²SCAN on a slab", "program": "dft", "known_error": "In our r²SCAN tests on four faces of Fe and Ni, work functions were 0.25 to 1.0 eV too low, and Fe's mean surface energy matched measurement; other magnets' are untested."}, "notes": ["The slab was started in the crystal's magnetic order, and no other was tried at the face.", "The surface stress is rough: in our test on one face of a metal, it went from 0.8 to 1.9 N/m with the mesh and the thickness.", "The cut breaks 16.9 La–O (2.33 to 2.83 Å) and 2.1 Ir–O (1.97 Å) bonds per nm², for the two new faces together.", "The slab is bare and stoichiometric. A learned potential (PET-OMat) chose its cut and starting positions, from which r²SCAN relaxed it, with its middle held. A reconstruction may have been missed, and no other thickness was tried.", "The values leave out spin–orbit coupling.", "The remaining notes are on the crystal's structure and ground state.", "Without a U, r²SCAN can turn an insulating oxide or halide with moments into a metal.", "r²SCAN can give a metal moments that are too large, or that the real one lacks, and can choose the wrong order."], "caution": "Some of these results are doubtful; see the notes after them.", "structure": {"cell": {"a": 13.613, "b": 3.939, "c": 9.494, "beta": 132.93}, "sites": [["La", "4i", 0.2488, 0, 0.8387], ["La", "4i", 0.4156, 0, 0.6133], ["Ir", "2a", 0, 0, 0], ["O", "2b", 0, 0.5, 0], ["O", "4i", 0.0911, 0, 0.895], ["O", "4i", 0.2044, 0, 0.5563], ["O", "4i", 0.3736, 0, 0.3107]], "relaxed_in": "r²SCAN", "starting_structure": "a calculated one from the Alexandria database", "slab": {"atoms": 72, "thickness_A": 11.8, "surface_cell": {"a": 9.49, "b": 9.97, "gamma": 88.7}}}, "values": {"surface_energy_J_per_m2": 1.15, "work_function_eV": null, "tensile_surface_stress_averaged_over_directions_N_per_m": 2.1, "outer_atoms_move_out_from_slab_middle_A": {"O": {"least": -0.07, "greatest": 0.07}, "La": -0.06, "Ir": 0.12}}, "ground_state": {"method": "r²SCAN", "program": "dft", "energy_above_hull_meV_per_atom": 60, "magnetic_order": "ferromagnetic", "kind_of_order_is_decided_in_this_method": false}, "notes_on_the_results": {"notes": ["The crystal has next to no gap, but the slab has one of 0.54 eV, and its Fermi level is taken at the middle of that. So its levels are unreliable, and aren't given as values.", "By its gap, even the slab's middle seems to have lost the crystal's carriers. So the surface energy and stress may depend on the slab's thickness, and needn't be a thick crystal's.", "The remaining notes are on the crystal's structure and ground state.", "The magnetic order is undecided, since the lowest states are too close to rank with confidence.", "The ground state's Fermi level lies about 0.6 eV below a gap of about 1.1 eV, with 1 hole between them for every 12 atoms.", "Spin–orbit coupling takes the ground state's largest spin moment from 0.27 to 0.12 μB."]}, "run_times": {"this_property": ["The learned potential PET-OMat, first guess at the structure, which DFT may not use (12 atoms): 11 s on 4 vCPUs (AMD EPYC).", "The learned potential PET-OMat, screening and relaxations of candidate slabs, 3 runs (at most 96 atoms): from 55 s (1 face) to 12 min (16 faces) on 16 vCPUs (AMD EPYC), summing to 14 min.", "r²SCAN relaxation in a fixed cell, 4 runs (spin-polarised, cell with vacuum): from 87 s (24 atoms, 50 k-points, 6 steps) to 9.3 min (60 atoms, 20 k-points, 9 steps) on 16 vCPUs (AMD EPYC), summing to 22 min.", "r²SCAN single point, 7 runs (spin-polarised): from 1.8 min (24 atoms, 112 k-points, cell with vacuum) to 10 min (60 atoms, 42 k-points, cell with vacuum) on 16 vCPUs, summing to 33 min.", "r²SCAN single point with band energies (72 atoms, 36 k-points, bands at 14 k-points, spin-polarised, cell with vacuum): 4.3 min on 16 vCPUs (AMD EPYC).", "Together these used 19 vCPU-hours.", "These runs were for 4 cuts of its faces together."]}}